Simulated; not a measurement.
{"formula": "MnFeGe", "space_group": "Pnma", "property": "magnetic moments under pressure", "method": {"name": "r²SCAN, from cells of slightly less and more volume with the shape and atoms relaxed, at 0 K", "program": "dft", "known_error": "In our tests of r²SCAN on three strongly magnetic metals, the net moment's fall with pressure was within 12% of the measured one in two of them, but three times too small in YFe₂, and in 29 crystals whose d ln m/d ln V was 1 or more, another meta-GGA found no magnetic order in half, and typically differed by a factor of two in the rest."}, "notes": ["r²SCAN can give V, Cr or Mn moments that are too large, or that the real metal lacks, and may then make it far too soft. In one test, on ten metals in which a third or more of the atoms were of those elements and had at least 1 μB, three bulk moduli were 24 to 43% below the measured ones, and the rest within 18%.", "The remaining notes are on the crystal's structure and ground state.", "r²SCAN can give a metal moments that are too large, or that the real one lacks, and can choose the wrong order.", "r²SCAN's large moments on Mn made several metals' volumes over 5% too large in our tests."], "values": {"log_moment_slope_with_log_volume": 0.59, "hydrostatic_bulk_modulus_GPa": 139}, "structure": {"cell": {"a": 6.561, "b": 3.181, "c": 7.658}, "sites": [["Mn", "4c", 0.057, 0.25, 0.1693], ["Fe", "4c", 0.1222, 0.25, 0.5738], ["Ge", "4c", 0.2449, 0.25, 0.8721]], "relaxed_in": "r²SCAN", "starting_structure": "a guess, made by putting other elements into another crystal's structure, and relaxing or resizing it with learned potentials"}, "ground_state": {"method": "r²SCAN", "program": "dft", "energy_above_hull_meV_per_atom": 0, "magnetic_order": "ferromagnetic"}, "notes_on_the_results": {"notes": ["With 2% less and more volume (steps of 0.02 in ln V), and the shape and atoms relaxed, in the same magnetic order, the pressure changes by +2.94 and −2.62 GPa, which is a bulk modulus of 139 GPa. Each 1% of volume changes a by 0.31%, b by 0.41% and c by 0.28%.", "The integral of the spin density's size, which is 2.06 μB per atom, changes by −1.16% when squeezed and by +1.19% when stretched, so d ln m/d ln V is 0.59. The net moment changes by −0.043 and +0.047 μB per formula unit."]}, "run_times": {"this_property": ["r²SCAN relaxation in a fixed cell, 8 runs (12 atoms, 600 k-points, spin-polarised): from 24 s (2 steps) to 50 s (4 steps) on 16 vCPUs (AMD EPYC), summing to 5.3 min."]}}